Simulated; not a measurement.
{"formula": "C7H6ClN3", "space_group": "P2_1/c", "property": "refractive index and optical absorption", "method": {"name": "r²SCAN+rVV10 by independent particles, moved to HSE06's gap, without excitons, local fields, phonons or spin–orbit coupling", "program": "dft", "known_error": "In our tests on three crystals of molecules or rare-gas atoms the refractive index was 6 to 9% too high, partly because their relaxed cells are denser than the measured ones."}, "notes": ["Local fields, which are strong in a molecule or a molecular ion, would lower the index most along its bonds, and can halve the birefringence.", "The onsets rest on HSE06's gap, which is too narrow in such crystals, and leave out excitons, which lower a real edge and so take back much of that error, or reverse it. In our two tests, that gap lay 0.3 and 0.4 eV above the measured edge of absorption.", "Coordinates of k are in the reciprocal axes of the conventional cell.", "The remaining notes are on the crystal's structure and ground state.", "In a crystal of molecules, the gap in r²SCAN+rVV10 was typically 35 to 45% narrower than by G₀W₀ in our tests."], "values": {"refractive_index_at_long_wavelengths": 1.84, "electronic_permittivity": 3.38, "refractive_index_at_589_nm": 1.9, "refractive_index_at_589_nm_by_polarisation": {"along a": 1.64, "perpendicular to the ab plane": 2.0, "along b": 2.02}, "birefringence_at_long_wavelengths": 0.33, "birefringence_at_589_nm": 0.38, "abbe_number": 19, "onset_of_direct_absorption_at_1_per_μm_eV": 4.26, "onset_above_band_gap_eV": 0.42, "onset_of_direct_absorption_at_10_per_μm_eV": 4.34, "direct_absorption_at_589_nm_per_μm": 0, "efficiency_of_an_ideal_solar_cell_0.5_μm_thick_by_direct_absorption_percent": 0.0}, "structure": {"cell": {"a": 7.176, "b": 9.469, "c": 10.776, "beta": 108.17}, "sites": [["C", "4e", 0.0749, 0.1767, 0.4573], ["C", "4e", 0.2091, 0.0776, 1.0009], ["C", "4e", 0.227, 0.5272, 0.4133], ["C", "4e", 0.2715, 0.0584, 0.1357], ["C", "4e", 0.3075, 0.6589, 0.4586], ["C", "4e", 0.3538, 0.5718, 0.6789], ["C", "4e", 0.3706, 0.679, 0.5923], ["H", "4e", 0.0429, 0.6302, 0.1216], ["H", "4e", 0.0421, 0.1809, 0.5492], ["H", "4e", 0.2548, 0.1394, 0.2025], ["H", "4e", 0.318, 0.7412, 0.3914], ["H", "4e", 0.408, 0.5913, 0.783], ["H", "4e", 0.434, 0.7204, 0.1318], ["N", "4e", 0.0931, 0.1528, 0.7944], ["N", "4e", 0.1223, 0.1872, 0.922], ["N", "4e", 0.1537, 0.0256, 0.7886], ["Cl", "4e", 0.2815, 0.0561, 0.4836]], "relaxed_in": "r²SCAN+rVV10", "starting_structure": "a measured one from the Crystallography Open Database"}, "ground_state": {"method": "r²SCAN+rVV10", "program": "dft", "energy_above_hull_meV_per_atom": 340, "magnetic_order": "none"}, "notes_on_the_results": {"notes": ["Every transition is moved up by 0.74 eV, which makes the least direct gap 3.83 eV, as in HSE06. That is also its band gap.", "The transition across r²SCAN+rVV10's least direct gap, at the zone-boundary point k = (0.5, 0, 0), is forbidden or nearly so: its Kane energy 2|p|²/m is under 0.01 eV. The first transition at that point whose mean Kane energy is 1 eV or more lies 0.45 eV higher.", "Direct absorption that is under 1 per μm, but can still matter in a thick piece, begins at the least direct gap of 3.83 eV.", "Some polarisation reaches 1 per μm at 4.24 eV, and at 4.40 eV all of them do, a spread of 0.16 eV. The first polarisation lies along b and the last at 52° from c, 90° apart.", "Up to 11 eV, the mean ε₂, smoothed by 0.1 eV, has 7 peaks, of which the lowest in energy and the most prominent are 4.5 at 4.6 eV, 6.8 at 5.0 eV, 3.1 at 6.2 eV and 3.3 at 6.7 eV.", "The remaining notes are on the crystal's structure and ground state.", "Its volume ends 7% smaller than in the measured structure from which it began. The calculation leaves out thermal and zero-point expansion."]}, "run_times": {"this_property": ["HSE06 single point with band energies (68 atoms, 12 k-points, bands at 6 k-points): 32 s on 32 vCPUs (Intel Xeon).", "r²SCAN+rVV10 single point with independent-particle optics (68 atoms, 24 k-points, 279 bands, k·p interpolation between the k-points): 86 s on 16 vCPUs (Intel Xeon).", "r²SCAN+rVV10 single point with independent-particle optics (68 atoms, 24 k-points, 1 k-point for the optics, 96 empty bands): 51 s on 16 vCPUs (Intel Xeon).", "Together these used 54 vCPU-minutes."]}}